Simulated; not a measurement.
{"formula": "Ta3SCl7", "space_group": "Cm", "property": "one free layer's structure and bands, and the energy to peel it off the crystal", "method": {"name": "r²SCAN+rVV10", "program": "dft", "known_error": "In our tests its exfoliation energies lay within the wide scatter of measurements for three crystals and 35% under the one measurement for a fourth, the gaps of 11 monolayers were on average a fifth narrower than tunnelling spectra give on a substrate (which itself narrows them), and the ionisation energies of three dichalcogenides were within 0.15 eV of the usual values on a substrate, so that with the narrow gaps their affinities came out 0.4 to 0.6 eV too large, while wide-gap BN's ionisation energy was 1.5 eV too small."}, "notes": ["The layer is polar, so its ionisation energies and affinities are for its lower face and then its upper one, by the heights in its structure.", "The layer's values leave out spin–orbit coupling, which can narrow a gap by several tenths of an eV, and move its edges, where they have Ta states.", "The shortest contact between the crystal's layers is S–Cl.", "The layer was relaxed with about 14 Å of vacuum between its images, keeping its symmetry, and wasn't tested for distortions or unstable vibrations. Its cell is converged to about 0.3% by its stress, with any steps made between relaxations in fixed cells.", "The space group and the ground state are the bulk crystal's, as are the sizes of the errors in the later notes, though their warnings about the method hold for the layer too."], "caution": "Some of these results are doubtful; see the notes after them.", "structure": {"free_layer": {"layer_group_in_its_standard_setting": "p3m1", "cell": {"a": 6.778, "b": 6.778, "gamma": 120.0}, "columns": ["element", "x", "y", "height_Å"], "atoms": [["Ta", 0.2759, 0.138, -0.086], ["Ta", 0.862, 0.138, -0.086], ["Ta", 0.862, 0.7241, -0.086], ["S", 0.0, 0.0, 1.673], ["Cl", 0.1677, 0.3353, -1.673], ["Cl", 0.1677, 0.8323, -1.673], ["Cl", 0.6647, 0.8323, -1.673], ["Cl", 0.6667, 0.3333, -1.431], ["Cl", 0.0024, 0.5012, 1.217], ["Cl", 0.4988, 0.5012, 1.217], ["Cl", 0.4988, 0.9976, 1.217]], "relaxed_in": "r²SCAN+rVV10"}, "bulk_crystal": {"cell": {"a": 11.743, "b": 6.776, "c": 8.354, "beta": 133.58}, "sites": [["Ta", "2a", 0, 0, 0], ["Ta", "4b", 0.2081, 0.2068, 0.0022], ["S", "2a", -0.0026, 0, 0.7117], ["Cl", "2a", 0.4347, 0, 0.264], ["Cl", "2a", 0.531, 0, 0.7839], ["Cl", "2a", 0.9135, 0, 0.2205], ["Cl", "4b", 0.1805, 0.2516, 0.26], ["Cl", "4b", 0.2816, 0.2482, 0.7828]], "relaxed_in": "r²SCAN+rVV10", "starting_structure": "a calculated one from the Alexandria database"}}, "values": {"exfoliation_energy_meV_per_Å2": 16.5, "exfoliation_energy_meV_per_atom": 60, "layer_band_gap_eV": 1.15, "layer_gap_is_direct": true, "layer_valence_top_at": "M", "layer_conduction_bottom_at": "M", "layer_ionisation_energy_eV": [5.04, 5.94], "layer_electron_affinity_eV": [3.89, 4.78], "layer_step_in_vacuum_level_eV": 0.9, "layer_magnetic_order": "none", "layer_thickness_between_outermost_nuclei_Å": 3.35, "layer_strain_when_freed_percent": 0.0, "layer_spacing_in_the_crystal_Å": 6.05, "shortest_contact_between_layers_Å": 3.4}, "ground_state": {"method": "r²SCAN+rVV10", "program": "dft", "energy_above_hull_meV_per_atom": 0, "magnetic_order": "none"}, "notes_on_the_results": {"notes": ["Where the edges lie is less sure than the gap, since other valleys may come close.", "The layer's gap in HSE06 isn't given, since that is set up only for a layer with a gap of its own whose two faces' vacuum levels differ by under 0.5 eV.", "In the DFT code's r²SCAN+rVV10, with no dipole correction, the layer's gap is 1.16 eV with spin–orbit coupling and 1.16 eV without. Without the dipole correction, the field of the layer's images can move both these results, so neither can be set against the 1.15 eV that it has with that correction.", "The gap with spin–orbit coupling isn't given as a value, since its run lacks a dipole correction.", "The remaining notes are on the crystal's structure and ground state.", "At its size, the gap in r²SCAN+rVV10 is typically 20 to 40% too narrow, by our tests, and can be under half the real one."]}, "run_times": {"this_property": ["r²SCAN+rVV10 single point, 9 runs (11 atoms): from 11 s (9 k-points, cell with vacuum) to 37 s (80 k-points) on 4 vCPUs (Intel Xeon), summing to 3.9 min.", "r²SCAN+rVV10 single point, 3 runs (11 atoms, 80 k-points): 4 to 12 s each on 16 vCPUs, summing to 24 s.", "r²SCAN+rVV10 relaxation in a fixed cell, 3 runs (11 atoms, 16 k-points, cell with vacuum): from 11 s to 19 s (both of those: 6 steps) on 16 vCPUs (Intel Xeon), summing to 47 s.", "r²SCAN+rVV10 single point with band energies, 4 runs (11 atoms, 16 k-points, cell with vacuum): from 20 s to 34 s (both of those: bands at 10 k-points) on 4 vCPUs (Intel Xeon), summing to 1.7 min.", "r²SCAN+rVV10+SOC single point with band energies (11 atoms, 9 k-points, bands at 7 k-points, cell with vacuum): 20 s on 16 vCPUs (Intel Xeon).", "Together these used 47 vCPU-minutes."]}}